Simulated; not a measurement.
{"formula": "Cu8Zn2Si", "space_group": "C2/m", "property": "Bader charges", "method": {"name": "r²SCAN, with Bader's analysis of the density", "program": "our DFT code", "known_error": "In our tests on over 100 crystals, our DFT code's and VASP's mean charges of an element differed by 0.01 e in the median, and by about 0.3 e at most, in perchlorates, where our DFT code's match a calculation with all the electrons."}, "notes": ["A Bader charge is not an oxidation state: in a salt it's usually smaller, and in an alloy it also counts how the atoms share the space.", "Our own script averages the atoms' charges, and gives any maximum of the density on a bond between two like atoms of a non-metal or metalloid to those atoms.", "Electrons between the atoms, as in an electride, count as an atom's unless the density has a maximum there."], "values": {"mean_charges_e": {"Cu": -0.06, "Zn": 0.2, "Si": 0.06}, "mean_basin_volumes_Å3": {"Cu": 11.7, "Zn": 11.9, "Si": 13.2}}, "structure": {"cell": {"a": 12.946, "b": 3.664, "c": 5.714, "beta": 105.91}, "sites": [["Cu", "4i", 0.0891, 0, 0.4423], ["Cu", "4i", 0.1782, 0, 0.911], ["Cu", "4i", 0.3638, 0, 0.8227], ["Cu", "4i", 0.4573, 0, 0.2732], ["Zn", "4i", 0.2784, 0, 0.3596], ["Si", "2a", 0, 0, 0]], "relaxed_in": "r²SCAN", "starting_structure": "a calculated one from the Alexandria database"}, "ground_state": {"method": "r²SCAN", "program": "our DFT code", "energy_above_hull_meV_per_atom": 14, "magnetic_order": "none"}, "run_times": {"this_property": ["Our DFT code, r²SCAN single point with Bader charges (11 atoms, 800 k-points): 25 s on 16 vCPUs (AMD EPYC)."]}}